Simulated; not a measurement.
{"formula": "SrTaO2N", "space_group": "Pc", "property": "relaxed structure and formation energy", "method": {"name": "r²SCAN", "program": "dft", "known_error": "On oxides and halides in our tests, it missed measured formation enthalpies by 0.07 eV per atom and volumes by 1% on average. Its competing phases and elements may have used any of our builds. Put on one zero, their energies agreed within 0.13 meV per atom in nine of ten, but about one magnetic run in fifty ended in another state."}, "notes": ["A learned potential took the relaxation's first steps, and DFT finished it. No distortion of lower symmetry was looked for, except any that an order of spins or orbitals brings, so the crystal may be unstable against one.", "The values with spin–orbit coupling rest on a further run, with no atom moved. All the others leave it out.", "The hull is built from a list of measured and predicted phases of these elements, in the same method. Most of those were relaxed by a learned potential and then loosely by DFT, which in a few left the potential's cell as it was.", "In our tests the cohesive energies of 22 transition metals missed by 0.4 eV per atom on average, and a compound carries its elements' errors in proportion.", "A label such as Sr1 counts that element's sites, in the structure's order.", "The formation energy is relative to fcc Sr (ferromagnetic in r²SCAN, unlike the real metal; the moments lower that metal by about 8 meV per Sr atom), bcc Ta, O₂ molecules and N₂ molecules.", "The relaxed crystal is itself among the listed phases, one from the Materials Project.", "The gap in r²SCAN is typically 20 to 30% too narrow, by our tests."], "structure": {"cell": {"a": 5.704, "b": 5.686, "c": 9.918, "beta": 125.02}, "sites": [["Sr", "2a", 0, 0.2484, 0], ["Sr", "2a", 0.4968, 0.2577, 0.5016], ["Ta", "2a", 0.2516, 0.247, 0.7593], ["Ta", "2a", 0.7492, 0.2397, 0.2433], ["O", "2a", 0.4336, 0.4894, 0.2137], ["O", "2a", 0.4649, 0.0116, 0.7166], ["O", "2a", 0.9248, 0.2599, 0.4855], ["O", "2a", 0.982, 0.485, 0.7604], ["N", "2a", 0.0066, 0.0117, 0.2575], ["N", "2a", 0.5152, 0.2583, 0.9908]], "relaxed_in": "r²SCAN", "before_relaxation": {"source": "a calculated one from the Alexandria database", "space_group": "Pc", "cell": {"a": 5.745, "b": 5.728, "c": 10.01, "beta": 124.93}, "sites": [["Sr", "2a", 0, 0.2414, 0], ["Sr", "2a", 0.4981, 0.2584, 0.5013], ["Ta", "2a", 0.2518, 0.2474, 0.7597], ["Ta", "2a", 0.7496, 0.2409, 0.2435], ["O", "2a", 0.4252, 0.4806, 0.2156], ["O", "2a", 0.4724, 0.0197, 0.7183], ["O", "2a", 0.9246, 0.2562, 0.4857], ["O", "2a", 0.973, 0.478, 0.7602], ["N", "2a", 0.0115, 0.0172, 0.2571], ["N", "2a", 0.5128, 0.2581, 0.9917]]}}, "values": {"formation_energy_eV_per_atom": -2.677, "energy_above_hull_meV_per_atom": 0, "cohesive_energy_eV_per_atom": 6.72, "band_gap_eV": 1.96, "gap_is_direct": true, "least_direct_gap_eV": 1.96, "density_g_per_cm3": 7.93, "volume_Å3_per_atom": 13.17, "magnetic_order": "none", "formation_energy_with_spin_orbit_eV_per_atom": -2.673, "band_gap_with_spin_orbit_eV": 1.91, "least_direct_gap_with_spin_orbit_eV": 1.91, "dimensions_of_bonding": 3, "is_polar": true, "nearest_neighbours_Å": {"Ta–N": 1.89, "Ta–O": 2.0, "Sr–O": 2.54}, "neighbours": {"Sr1 and Sr2": "8 O at 2.54 to 3.19 Å and 4 N at 2.71 to 2.99 Å [SrO₈N₄ cuboctahedron]", "Ta1 and Ta2": "2 N at 1.89 to 2.06 Å and 4 O at 2.00 to 2.25 Å [TaN₂O₄ octahedron, uneven bonds, angles 83 to 97°]", "O1, O3 and O4": "2 Ta at 2.00 to 2.25 Å (161 to 169° apart) and 4 Sr at 2.54 to 3.19 Å", "O2": "2 Ta at 2.01 and 2.06 Å (164° apart) and 4 Sr (2 at 2.64 to 2.70 and 2 at 3.03 to 3.13 Å)", "N1 and N2": "2 Ta at 1.89 to 2.06 Å (170 to 175° apart) and 4 Sr at 2.71 to 2.99 Å"}, "shortest_distances_of_other_pairs_Å": {"Sr–Ta": 3.42, "Ta–Ta": 3.92, "Sr–Sr": 3.98}, "lowest_mixture_of_other_formulas": [{"formula": "Sr2TaO3N", "space_group": "Cmcm", "share_of_atoms": 0.467, "formation_energy_eV_per_atom": -2.794, "structure_is_from": "OQMD"}, {"formula": "Sr5Ta4O15", "space_group": "P-3c1", "share_of_atoms": 0.32, "formation_energy_eV_per_atom": -3.329, "structure_is_from": "the Materials Project"}, {"formula": "Ta3N5", "space_group": "Cmcm", "share_of_atoms": 0.213, "formation_energy_eV_per_atom": -1.274, "structure_is_from": "the Materials Project"}], "energy_above_that_mixture_meV_per_atom": -36}, "measured": ["Measured on SrTaO2N (tetragonal perovskite, I4/mcm): band gap 2.1 eV (powder, diffuse reflectance).", "Measured on SrTaO2N (alloy, I4/mcm): band gap 2.11 eV.", "Measured on SrTaO2N (I4/mcm): optical gap 2.1 eV (powder, diffuse reflectance onset).", "Measured on SrTaO2N (perovskite, I4/mcm): optical gap 2.1 eV (powder, from absorption onset wavelength, diffuse reflectance)."], "notes_on_the_results": {"notes": ["Through its 8 O and 4 N, each Sr shares faces with 6 Sr and 8 Ta, and corners with 12 Sr. Through its 4 O and 2 N, each Ta shares faces with 8 Sr, and corners with 6 Ta (Ta–N/O–Ta 161 to 175°).", "Another structure of this formula, one from the Materials Project in space group Pmc2_1, lies 1 meV per atom below the crystal, which counts as a tie, and has nearly the same volume.", "No moments survive from a start with parallel spins.", "The band gap is direct, at Γ."]}, "run_times": {"relaxation_and_ground_state": ["The learned potential PET-MAD, first guess at the structure, which DFT may not use (20 atoms): 11 s on 4 vCPUs (Intel Xeon).", "r²SCAN single point, 2 runs (20 atoms): 15 s (24 k-points) and 36 s (36 k-points, spin-polarised) on 4 vCPUs (Intel Xeon).", "r²SCAN single point (20 atoms, 150 k-points): 26 s on 16 vCPUs (Intel Xeon).", "r²SCAN relaxation (20 atoms, 36 k-points, 6 steps): 21 s on 16 vCPUs (Intel Xeon).", "r²SCAN single point with band energies, 2 runs (20 atoms, 36 k-points): 7 s (bands at 45 k-points) and 24 s (bands at 96 k-points) on 16 vCPUs.", "r²SCAN single point with band energies, 2 runs (20 atoms, 36 k-points, bands at 10 k-points): 31 s each on 4 vCPUs (Intel Xeon).", "r²SCAN+SOC single point with band energies (20 atoms, 24 k-points, bands at 12 k-points): 10 s on 16 vCPUs (AMD EPYC).", "Together these used 32 vCPU-minutes."]}}